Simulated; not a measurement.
{"formula": "Re6Se7I4", "space_group": "R3c", "property": "point defect", "of": {"defect": "Se vacancy", "site": ["Se", "18b", 0.0686, 0.3686, 0.169]}, "method": {"name": "DD-RSH-CAM supercell at one k-point, with the atoms held where r²SCAN+rVV10 left them after a search in PBEsol, and corrected for its size", "program": "VASP 6.6.1, with our DFT code for the band gap and the permittivities, and pydefect 0.10.1 for the correction", "known_error": "Seven anion vacancies' levels were 0.2 eV from measured ones on average."}, "notes": ["The remaining notes are on the crystal's structure and ground state.", "The gap in r²SCAN+rVV10 is typically 20 to 30% too narrow, by our tests.", "With spin–orbit coupling a gap in r²SCAN+rVV10 is usually too narrow, so it needn't be nearer the real one than the gap without."], "caution": "Some of these results are doubtful; see the notes after them.", "structure": {"cell": {"a": 10.274, "c": 31.978}, "sites": [["Re", "18b", 0.0175, 0.1544, 0], ["Re", "18b", 0.1561, 0.018, 0.5668], ["Se", "6a", 0, 0, 0.4367], ["Se", "18b", 0.0352, 0.3001, 0.0648], ["Se", "18b", 0.0686, 0.3686, 0.169], ["I", "6a", 0, 0, 0.1397], ["I", "18b", 0.0684, 0.3992, 0.9493]], "relaxed_in": "r²SCAN+rVV10", "starting_structure": "a guess, made by putting other elements into another crystal's structure, and relaxing or resizing it with learned potentials"}, "values": {"host_band_gap_eV": 2.88, "stable_charges": [1, 0, -1], "transition_levels": [{"charges": "+1/0", "above_valence_band_eV": 0.52, "below_conduction_band_eV": 2.36}, {"charges": "0/-1", "above_valence_band_eV": 2.42, "below_conduction_band_eV": 0.46}]}, "ground_state": {"method": "r²SCAN+rVV10", "program": "our DFT code", "energy_above_hull_meV_per_atom": 0, "magnetic_order": "none"}, "notes_on_the_results": {"notes": ["Charges from +2 to −2 were calculated, in a supercell of 68 atoms whose images lie 10.3 Å apart. There, at one mean-value k-point, away from Γ, VASP relaxed twelve defect structures with PBEsol, and then, with r²SCAN+rVV10, the best at each charge that the defect held. A relaxation stops, often at its first step in the second functional, once it is predicted to gain under 4 meV more in the first or 8 meV in the second, and that gain is counted. One that runs out of steps may have up to 50 meV left. The size correction (after Kumagai and Oba) uses a static permittivity of 6.3 to 7.3 by axis. Of three sites it is on the one that is lowest at a charge of 0, by 0.05 and 0.35 eV in PBEsol. Its other charges were started only there, and on another site its levels may differ.", "VASP then ran DD-RSH-CAM on four of the defect's structures and on the perfect cell, with the atoms held. Those are the states that were stable in r²SCAN or might become so, and the hybrid hasn't tested any other charge. The valence-band top is the perfect cell's highest level, moved by r²SCAN's step from its k-point to the true top, and the gap of 2.9 eV is DD-RSH-CAM's by our DFT code. These values leave out spin–orbit coupling, which narrows the ground state's gap by 0.29 eV. DD-RSH-CAM's share of exact exchange falls from 100% at short range to 15% at long range, which is the inverse of the crystal's electronic permittivity, and is half way between at 0.4 Å. Where a band edge is made of d levels whose shell isn't full, DD-RSH-CAM's gap can be far too wide: by 1 to 3 eV in the monoxides from MnO to NiO (Liu et al., 2020, J. Phys.: Condens. Matter 32, 015502). In our tests it is 0.7 eV too wide in TiO₂, whose shell is empty, and in LiCoO₂, whose cobalt has no moment, it is 6.5 eV where HSE06 gives 4.2.", "As the Fermi level rises through the gap, the defect's charge goes from +1 to 0, then −1. (+1/0) lies 0.52 eV above the valence-band top and 2.36 eV below the conduction-band bottom. (0/−1) lies 2.42 eV above the valence-band top and 0.46 eV below the conduction-band bottom.", "Counting from the valence-band top, the study from r²SCAN+rVV10's energies, in HSE06's gap of 2.5 eV, has (+1/0) at 0.28 eV; (0/−1) at 2.14 eV. That puts (+1/0) 2.21 eV and (0/−1) 0.35 eV below HSE06's conduction-band bottom.", "At a charge of 0, its 3 nearest Re (at first 2.49 to 2.52 Å away) move about 0.05 Å inwards. At a charge of −1, with one unpaired electron and 85% of the atoms' spin on three Re, its 3 nearest Re (at first 2.49 to 2.52 Å away) move by under 0.05 Å on average. At a charge of +1, with one unpaired electron and 37% of the atoms' spin on two Re, its 3 nearest Re (at first 2.49 to 2.52 Å away) move by under 0.05 Å on average.", "At a charge of +2, DD-RSH-CAM leaves a force of 1.1 eV/Å, net of any in the perfect cell, on an atom of a localised state that misses being stable by 0.16 eV, so that state might gain up to some tenths of an eV by relaxing.", "The remaining notes are on the crystal's structure and ground state.", "The ground state's band edges weren't searched for again with spin–orbit coupling, so its gap with that may be too wide."]}, "run_times": {"this_property": ["Our DFT code, r²SCAN DFPT permittivity and Born charges with their ground state (34 atoms, 16 k-points, further k-points of its own for the field's response): 59 s on 16 vCPUs (AMD EPYC).", "Our DFT code, RPA@r²SCAN dielectric matrix at one q-point with its ground state (34 atoms, 1 k-point, 4,065 empty bands, 100 eV screening cutoff): 2.8 min on 16 vCPUs (AMD EPYC).", "Our DFT code, DD-RSH-CAM single point (34 atoms, 2×2×2 k-mesh): 5.8 min on 32 vCPUs (Intel Xeon).", "Our DFT code, DD-RSH-CAM's screened stand-in single point with band energies (34 atoms, 2×2×2 k-mesh, bands at 1 k-point): 6.5 min on 32 vCPUs (Intel Xeon).", "Our DFT code, r²SCAN single point (34 atoms, 16 k-points): 32 s on 4 vCPUs (Intel Xeon).", "Our DFT code, r²SCAN single point (34 atoms, 50 k-points): 42 s on 16 vCPUs (Intel Xeon).", "Our DFT code, r²SCAN single point with band energies, 3 runs (34 atoms): from 26 s (16 k-points, bands at 19 k-points) to 31 s (16 k-points, bands at 14 k-points) on 16 vCPUs, summing to 84 s.", "Our DFT code, HSE06 single point with band energies (34 atoms, 2×2×2 k-mesh, bands at 1 k-point): 7.7 min on 32 vCPUs (Intel Xeon).", "Our DFT code, r²SCAN DFPT Γ-point phonons, permittivity and Born charges with their ground state (34 atoms, 16 k-points, further k-points of its own for the field's response): 8.0 min on 16 vCPUs (Intel Xeon).", "pydefect, finite-size charge corrections, 15 runs: 2 to 4 s each on 4 vCPUs, summing to 42 s.", "Its runs, timed or not, include those on the perfect crystal, and the semilocal search for the defect's structures."]}}